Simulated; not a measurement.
{"formula": "CaMnP2O7", "space_group": "P-1", "property": "magnetocrystalline anisotropy and orbital moments", "method": {"name": "r²SCAN with spin–orbit coupling, in the projected form, by second variation", "program": "dft", "known_error": "On insulators with first-row d³ or high-spin d⁵ ions in our tests, it missed the measured anisotropy by up to 0.35 meV per magnetic atom. On eight of those in the DFT code, second variation missed by up to 0.13 meV, which was half of that crystal's measured value, and gave the wrong sign for one with a tiny anisotropy. r²SCAN has no unique form for spins that can tilt. On 60 random magnets with small cells, in the DFT code but with older PAW data and coarser k-meshes, the spin–orbit part in its multicollinear form, which we trust less, differed from the projected form's by a median of 21%, and had the other sign for 6. In the projected form, second variation came within 10% of self-consistent runs for 56 of the 58 of those that had both."}, "notes": ["The anisotropy is for 0 K, and includes the dipolar energy.", "An element's sites are numbered as they come in the structure.", "The remaining notes are on the crystal's structure and ground state.", "In our tests on oxides of divalent Mn or Ni, the gap in r²SCAN with a U was mostly too narrow, by up to 1.8 eV.", "r²SCAN+U can choose the wrong magnetic order, or give one to a crystal that really has none."], "values": {"anisotropy_constant_MJ_per_m3": 0.057, "anisotropy_energy_meV_per_magnetic_atom": 0.047, "easy_axis": "[−0.48 1 −0.21]", "hard_axis": "[−0.61 −0.46 1]", "direction_is_clear_of_the_known_error": false}, "structure": {"cell": {"a": 6.548, "b": 6.643, "c": 6.606, "alpha": 65.95, "beta": 83.13, "gamma": 87.22}, "sites": [["Ca", "2i", 0.1298, 0.3143, 0.2358], ["Mn", "2i", 0.3498, 0.7331, 0.3951], ["P", "2i", 0.1458, 0.2406, 0.7357], ["P", "2i", 0.3675, 0.8184, 0.8639], ["O", "2i", 0.02, 0.8086, 0.3823], ["O", "2i", 0.0672, 0.3574, 0.8821], ["O", "2i", 0.2364, 0.0162, 0.9017], ["O", "2i", 0.2539, 0.759, 0.7095], ["O", "2i", 0.3219, 0.3612, 0.5554], ["O", "2i", 0.3674, 0.644, 0.1005], ["O", "2i", 0.4192, 0.0859, 0.2425]], "relaxed_in": "r²SCAN+U (U = 1.7 eV on Mn)", "starting_structure": "a measured one from the Crystallography Open Database"}, "ground_state": {"method": "r²SCAN+U", "program": "dft", "energy_above_hull_meV_per_atom": 0, "magnetic_order": "antiferromagnetic"}, "notes_on_the_results": {"notes": ["In the calculated order, spins are parallel out to 4.87 Å, and opposed in all of the Mn–Mn pairs at 5.18 Å and in all at 5.37 Å. The real crystal's pattern can be another.", "Spin–orbit coupling is added to the collinear state by second variation. In r²SCAN the spin moments within atomic spheres are Mn ±4.28, O5 ±0.04 μB. This calculation leaves out the U, so its moments and gap differ from the ground state's. Without spin–orbit coupling, and on a rough k-mesh, the gap is about 4.0 eV.", "The easiest direction comes out as [−0.48 1 −0.21]. Spins along [1 0.38 0.72] cost 0.047 meV per magnetic atom more, and along [−0.61 −0.46 1], the hardest, 0.072. The barrier between the first two is K = 0.057 MJ/m³. K is less than semilocal functionals usually miss by in an insulator, so which direction is easier isn't settled.", "In meV per magnetic atom, the energy along [1 0.38 0.72] less that along [−0.48 1 −0.21] is made of +0.004 from spin–orbit coupling in second variation and +0.043 from the dipolar fields between the atoms (without a sample's shape). Half the change in each element's spin–orbit energy is Ca +0.000, Mn +0.005, P +0.000, O −0.001. That splits what two elements cause together equally between them, and would add up to the first part if second order were exact.", "Orbital moments projected on orthogonalised (Löwdin) atomic orbitals are all under 0.002 μB.", "The dipolar part is summed over the spin density of the run without spin–orbit coupling. It leaves out each atom's field on itself, taking an atom to be all the points that lie nearest to it. With touching spheres as the atoms, it would be +0.039 meV per magnetic atom, in place of +0.043.", "In its projected form, r²SCAN sees the spin density only along the direction that is being tested, so a tilt of the spins away from that direction has no exchange field.", "The finest k-mesh has 144 points, with a smearing of 0.05 eV. The directions are compared by their free energies at that smearing. The PAW data and the cutoff, of 594 eV, are the defaults of the DFT code."]}, "run_times": {"this_property": ["r²SCAN single point (44 atoms, 18 k-points, spin-polarised): 40 s on 8 vCPUs (Intel Xeon).", "NumPy and SciPy, dipolar sum over the spin density: 42 s on 8 vCPUs (Intel Xeon).", "r²SCAN single point with force-theorem magnetic anisotropy, continued from the converged state, 2 runs (44 atoms, 18 k-points, spin-polarised): 1.7 min and 5.7 min (144-point k-mesh for the non-self-consistent bands) on 8 vCPUs (Intel Xeon).", "Together these used 70 vCPU-minutes."]}}